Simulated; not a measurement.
{"formula": "ZnMn3O(PO4)3", "space_group": "P2_1/m", "property": "orbital make-up of the electronic states", "method": {"name": "r²SCAN+U (U = 1.7 eV on Mn), with Löwdin's projections of the states", "program": "our DFT code", "known_error": "In our tests on eleven compounds of Cr to Ni, VASP's U, which acts on other orbitals than our DFT code's, gave the d states 1 to 9 points more of the valence edge, in one made the lowest empty state another band's, and moved the d states' centre up by up to 0.4 eV and the anion's p down by up to 0.6 in the five where those were compared, while another choice of orbitals often changes a share by 10 to 60% of itself."}, "notes": ["Our DFT code projects the states on free atoms' orbitals, made orthogonal by Löwdin's method, and our own script averages over energy, so counts and shares are approximate.", "A shell's centre is the mean energy of the middle 80% of its filled states, over all its element's atoms, and its marks are the means around their 10% and 90% points. Its count includes its share of the bonds, so a formally empty shell has one too.", "What a shell has below the lowest energy that is counted, as in the 2s bands of N, O and F, is left out, so its count can be short.", "In our tests against measurement (in arXiv:1505.05245 and arXiv:2007.11150), r²SCAN put the d states of Zn and Cd 1.6 to 3.2 eV too high.", "Energies are from the valence-band top, and states are counted down to −12 eV, or −17 for Zn 3d. A shell may have gaps between its marks, so its centre is a mean and needn't be a level. Weight in a distant band can pull a mark far out, and the centre too.", "The U lowers the filled states of the shell that it acts on and raises the empty ones, so these figures depend on its size.", "The shares of the highest filled and the lowest empty state are means over any states that are degenerate with them. Those within 0.3 eV can differ, since a flatter band nearby can outweigh that state.", "The rest of the states lies in shells that aren't named, such as most elements' outer s, or in no orbital, as between the atoms. Most metals' empty p shells aren't projected on, so their neighbours' counts and shares take in part of that weight.", "The remaining notes are on the crystal's structure and ground state.", "In our tests on oxides, the gap in r²SCAN with a U missed measured ones by 0.5 eV on average, and was about as often too wide as too narrow.", "r²SCAN+U can choose the wrong magnetic order, or give one to a crystal that really has none."], "caution": "The crystal's structure or ground state is in some doubt; see the notes after the results.", "values": {"filled_shells": {"Zn 3d": {"electrons_per_atom": 10.0, "centre_eV": -6.15, "lower_mark_eV": -7.1, "upper_mark_eV": -4.6}, "Mn 3d": {"electrons_per_atom": 4.9, "centre_eV": -3.81, "lower_mark_eV": -6.5, "upper_mark_eV": -1.1}, "P 3p": {"electrons_per_atom": 1.0, "centre_eV": -6.26, "lower_mark_eV": -7.9, "upper_mark_eV": -3.2}, "O 2p": {"electrons_per_atom": 5.1, "centre_eV": -4.07, "lower_mark_eV": -7.7, "upper_mark_eV": -1.4}}, "shares_within_0.3_eV_of_the_valence_band_top_percent": {"O 2p": 52, "Mn 3d": 42, "the rest": 5}, "shares_within_0.3_eV_of_the_conduction_band_bottom_percent": {"Mn 3d": 60, "O 2p": 29, "P 3p": 1, "the rest": 10}, "shares_of_the_highest_filled_state_percent": {"O 2p": 57, "Mn 3d": 39, "the rest": 4}, "shares_of_the_lowest_empty_state_percent": {"Mn 3d": 63, "O 2p": 24, "P 3p": 1, "the rest": 12}, "other_spins_edge_below_the_valence_band_top_eV": 0.51, "other_spins_edge_above_the_conduction_band_bottom_eV": 0.37, "top_and_bottom_have_opposite_spins": false}, "structure": {"cell": {"a": 7.578, "b": 6.102, "c": 10.535, "beta": 99.17}, "sites": [["Zn", "2e", 0.3771, 0.25, 0.8732], ["Mn", "2a", 0, 0, 0], ["Mn", "2e", 0.3585, 0.25, 0.204], ["Mn", "2e", 0.7688, 0.25, 0.4509], ["P", "2e", 0.2068, 0.25, 0.4739], ["P", "2e", 0.6892, 0.25, 0.1324], ["P", "2e", 0.7229, 0.25, 0.7688], ["O", "2e", 0.0159, 0.25, 0.4061], ["O", "2e", 0.1166, 0.25, 0.0838], ["O", "2e", 0.337, 0.25, 0.3751], ["O", "2e", 0.4956, 0.25, 0.0527], ["O", "2e", 0.6513, 0.25, 0.269], ["O", "2e", 0.7699, 0.25, 0.6361], ["O", "2e", 0.894, 0.25, 0.8708], ["O", "4f", 0.2199, 0.5336, 0.8972], ["O", "4f", 0.2548, 0.0533, 0.5643], ["O", "4f", 0.3996, 0.5598, 0.201]], "relaxed_in": "r²SCAN+U (U = 1.7 eV on Mn)", "starting_structure": "a calculated one from the Materials Project"}, "ground_state": {"method": "r²SCAN+U", "program": "our DFT code", "energy_above_hull_meV_per_atom": 61, "magnetic_order": "ferrimagnetic", "kind_of_order_is_decided_in_this_method": false}, "notes_on_the_results": {"notes": ["The remaining notes are on the crystal's structure and ground state.", "The magnetic order is undecided, since the lowest states are too close to rank with confidence.", "The electrons with a U may settle in several states, and this is the lowest that a search found in this cell."]}, "run_times": {"this_property": ["Our DFT code, r²SCAN+U single point with density of states (40 atoms, 60 k-points, 432-point k-mesh for the density of states, spin-polarised): 19 min on 16 vCPUs (Intel Xeon)."]}}